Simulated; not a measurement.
{"title": "H₂O breaking the last Si–O back bond of (*O)SiF₃, on amorphous SiO₂ with 4.1 OH per nm² (after 1 HF), at site 2", "sort": "cleavage of the last back bond", "process": "chemical etching, by neutral molecules or atoms in a vacuum, with no ions, light or solvent", "equation": "(*O)SiF₃ + H₂O(g) → *OH + SiF₃(OH)(g)", "notation": "A star marks an atom that is bound to the rest of the solid, a dot a dangling bond, and (g) one molecule or atom in the gas.", "surface": "amorphous SiO₂ with 4.1 OH per nm². On the reacting Si atom, F and F took the place of OH and OH. The surface had already been through (*O)₂SiF₂ + HF(g) → (*O)SiF₃ + *OH. Each earlier step gave the lowest such product that a search found, whatever its barrier. The values are those of this slab's site 2 alone, and a glass's other sites can differ widely, even with the same formula.", "molecules": ["H₂O, water"], "series": [{"series": "A molecule breaks one of a surface atom's bonds (the proton's relay: none; the surface: amorphous SiO₂ with 4.1 OH per nm²; the site: 2; the bond: to *O (a back bond); the atom's end groups: F₃; the atom's bonds to the solid: 1; the earlier steps: 1 × HF)", "what_changes": "the etchant", "here": "H₂O"}, {"series": "A molecule breaks one of a surface atom's bonds (the etchant: H₂O; the proton's relay: none; the atom's end groups: F₃; the atom's bonds to the solid: 1; the earlier steps: 1 × HF; the kind of bond: one to the solid)", "what_changes": "the surface and its site", "here": "amorphous SiO₂ with 4.1 OH per nm²; site 2; (*O)SiF₃; bond to *O (a back bond)"}, {"series": "A molecule breaks one of a surface atom's bonds (the etchant: H₂O; the proton's relay: none; the surface: amorphous SiO₂ with 4.1 OH per nm²; the site: 2; the atom's end groups at first: F₂; the kind of bond: one to the solid; the earlier steps' gas: HF)", "what_changes": "the number of earlier steps on that atom", "here": "1, (*O)SiF₃, bond to *O (a back bond)"}], "method": {"slab": "The slab was cut from a glass that the learned potential PET-MAD-S 1.6 quenched from the melt, and that r²SCAN+rVV10 relaxed to zero stress. Its lower part is held, and the cut bonds there are capped with H or OH. That potential chose which silanols to condense, and annealed the top, and r²SCAN+rVV10 then chose among several forms. For this record DFT relaxed all but the 34 held atoms of the slab's 101 (Si₂₉H₁₁O₅₈F₃), in a periodic cell of 12.05 by 12.04 Å at 91° (1.45 nm²) that is 25 Å high.", "dft": "Plane-wave PAW DFT, with a cutoff of 570 eV (around which the plane waves fade out), the Γ point alone, Gaussian smearing of 0.01 eV and a dipole correction. Each gas is one molecule in a box, at the same cutoff. Structures were converged on r²SCAN+rVV10's own forces, to 0.03 eV/Å unless a doubt says otherwise, by our optimiser, in which a learned potential only chooses the next point. Each energy is then a single point with a search for lower electronic states, magnetic ones included. The values in HSE06-D3(BJ), rev-vdW-DF2, RPBE and ωB97M-V are such single points on r²SCAN+rVV10's structures, and not those methods' own minima or saddles. RPBE has no dispersion term, so can put a state that dispersion binds, as it does a large adsorbed molecule, far too high.", "search": "Paths were searched with the potential PET-MAD (PET-MAD-S 1.6, learned from r²SCAN without spin), with D3(BJ) added. From 1 choice of reacting atoms it relaxed 215 poses with the bonds half made, tried to climb from 30 of them to saddles, and drove the bonds from 16 other starts, and found 46 paths, repeats included. 7 of the lowest paths were then tried in DFT. The record gives one that runs downhill from the gas if there is one, and otherwise the lowest, preferring those without side reactions. Each saddle has a negative curvature in DFT, and was followed down on both sides. A lower path, or another reaction altogether, may exist. Any barrier between the gas and the path's start wasn't searched for in DFT. Beside those counts, a second search from 40 new starts, with another learned potential, offered DFT two further paths. The lowest product was also sought by a second search, from new starts.", "clusters": "A value “on a cluster” is the slab's in ωB97M-V, plus the named method's less ωB97M-V's on H5F3O2Si2, which is cut from each structure around the reacting atoms, with H on its 3 cut bonds. A gas is its own cluster. Those runs are the DFT code's, all-electron and scalar-relativistic, with the functionals in x2c-TZVPPall with added diffuse functions, and with no counterpoise correction. CCSD(T) is on restricted Hartree–Fock orbitals, with a frozen core and frozen natural orbitals, in x2c-TZVPPall, and MP2 adds the step to x2c-QZVPPall with diffuse functions, without extrapolating. Whatever the cluster leaves out, such as most of a molecule's binding by dispersion, stays the hybrid's. As a test of the cut, the change from r²SCAN+rVV10 to ωB97M-V in the barrier differs by 0.03 eV between cluster and slab, or 2% of that value. The lowest product has a cluster of its own, around its reacting atoms and any other changed bonds, which is cut from the surface before the step too. No test of that cut is given.", "zero_point_terms": "They are harmonic, from the vibrations of 9 atoms at and around the reacting bonds, with all the others held.", "warnings": "The optimiser's points go through the program's interface for dynamics, which can warn of a trajectory's energy whenever the search jumps to an unrelated structure. A real change of electronic state at a given structure shows against its single point, and is then listed as a doubt."}, "known_errors": ["Where 17 saddles from the same search were set against experiments, mostly for small molecules on silicon and metals, r²SCAN+rVV10's energy from the gas was off by 0.38 eV on average (70% of their mean size), and too low in 16. Against seven measured activation energies of eliminations from silanes, halodisilanes and germanes in the gas, r²SCAN+rVV10 with zero-point terms was off by 0.18 eV on average (8%), and missed our mark on the changes between like reactions (0.28 eV off, or about 100% of their mean size). On those molecules ωB97M-V (7%) and CCSD(T) (5%) met our marks. The highest step of one atom's removal didn't predict the measured activation energies of eight whole etches of Si and SiO₂, and missed our mark. Three of those, all by halogens or their atoms, had a stage for which no path to a stable product was found, and the other five were off by 0.8 eV on average (about 80%).", "In a random 44 steps with a whole barrier, a harder search from another seed moved that by a mean 0.04 eV (3%), and lowered no highest saddle by over 0.05 eV, but in two it found only a barrier 0.3 or 0.5 eV (5 or 48%) higher. Of eight with a partial or stray path, it lowered one by 1.05 eV (75% of those barriers' mean). Of 11 with no barrier, it gave a saddle in one. ", "Energies are electronic ones, extrapolated to no smearing, with no zero-point, thermal or entropy terms and no spin–orbit coupling. They hold for this slab and coverage, and the slab's size wasn't varied for this case.", "A surface that earlier steps prepared may not be in its lowest form. "], "doubts": ["This is one patch of 1.5 nm² of one glass, whose sites differ from each other and from other patches'. It has strained small rings, and hollows about 5 Å deep.", "Some of these results are doubtful; see the notes after them."], "reacting_bonds": {"mechanism_searched": "The reacting Si atom gains OH, and the O atom from which it parts gains H.", "site_and_mechanism": "directly", "bonds_to_form": ["Si72–O102", "O70–H103"], "bonds_to_break": ["O102–H103", "Si72–O70"]}, "outcome": "One saddle was found on the path.", "values": [{"quantity": "barrier", "definition": "The energy of the saddle less that of the adsorbed complex. The path itself starts 0.57 eV above the latter, and no barrier between those two was calculated.", "eV": {"r²SCAN+rVV10": 1.19, "CCSD(T) on a cluster": 1.44, "HSE06-D3(BJ)": 1.23, "rev-vdW-DF2": 1.15, "RPBE": 1.33, "ωB97M-V": 1.32}, "agreement": "The slab's 4 methods with dispersion span 0.17 eV, or 14% of r²SCAN+rVV10's value.", "zero_point_term_to_add_eV": {"r²SCAN+rVV10": -0.12}}, {"quantity": "saddle's energy from the gas", "definition": "The energy of the saddle less that of the reactants apart. It's negative where the saddle lies below the gas's level.", "eV": {"r²SCAN+rVV10": 0.38, "CCSD(T) on a cluster": 0.7, "HSE06-D3(BJ)": 0.45, "rev-vdW-DF2": 0.39, "RPBE": 0.92, "ωB97M-V": 0.57}, "agreement": "The slab's 4 methods with dispersion agree on the sign, and span 0.19 eV, or 50% of r²SCAN+rVV10's value. RPBE, without dispersion, has the same sign as r²SCAN+rVV10.", "zero_point_term_to_add_eV": {"r²SCAN+rVV10": -0.02}}, {"quantity": "reverse barrier", "definition": "The energy of the saddle less that of the path's end.", "eV": {"r²SCAN+rVV10": 1.01, "CCSD(T) on a cluster": 1.24, "HSE06-D3(BJ)": 1.09, "rev-vdW-DF2": 1.03, "RPBE": 1.27, "ωB97M-V": 1.15}, "agreement": "The slab's 4 methods with dispersion span 0.14 eV, or 14% of r²SCAN+rVV10's value.", "zero_point_term_to_add_eV": {"r²SCAN+rVV10": -0.1}}, {"quantity": "adsorption energy", "definition": "The energy of the adsorbed complex less that of the reactants apart. It's negative where the gas binds, before it reacts. Only places near the reacting sites were searched.", "eV": {"CCSD(T) on a cluster": -0.74, "HSE06-D3(BJ)": -0.78, "rev-vdW-DF2": -0.75, "RPBE": -0.42, "ωB97M-V": -0.75}, "zero_point_term_to_add_eV": {"r²SCAN+rVV10": 0.1}}, {"quantity": "reaction energy", "definition": "The energy of the products apart less that of the reactants apart. It's negative where the step releases energy. The surface after was relaxed from this path's end, and may not be in its lowest form.", "eV": {"r²SCAN+rVV10": 0.33, "CCSD(T) on a cluster": 0.37, "HSE06-D3(BJ)": 0.32, "rev-vdW-DF2": 0.24, "RPBE": -0.11, "ωB97M-V": 0.34}, "agreement": "The slab's 4 methods with dispersion agree on the sign, and span 0.10 eV, or 30% of r²SCAN+rVV10's value. RPBE, without dispersion, has the opposite sign to r²SCAN+rVV10.", "zero_point_term_to_add_eV": {"r²SCAN+rVV10": 0.03}}, {"quantity": "reaction energy to the lowest product found", "definition": "The same equation's energy, to the lowest product of a separate search over sites and conformers, which a learned potential proposed and DFT relaxed. No path to that product was calculated. This case's series take this value. Its route or site: directly. In it O70 is bonded to H103 and Si79; H103 is bonded to O70.", "eV": {"r²SCAN+rVV10": 0.2, "CCSD(T) on a cluster": 0.24, "HSE06-D3(BJ)": 0.21, "rev-vdW-DF2": 0.11, "RPBE": -0.19, "ωB97M-V": 0.22}, "agreement": "The slab's 4 methods with dispersion agree on the sign, and span 0.11 eV, or 55% of r²SCAN+rVV10's value. RPBE, without dispersion, has the opposite sign to r²SCAN+rVV10."}, {"quantity": "reaction energy before anything leaves", "definition": "The energy of the path's end less that of the reactants apart.", "eV": {"r²SCAN+rVV10": -0.63, "CCSD(T) on a cluster": -0.54, "HSE06-D3(BJ)": -0.64, "rev-vdW-DF2": -0.64, "RPBE": -0.35, "ωB97M-V": -0.57}, "agreement": "The slab's 4 methods with dispersion agree on the sign, and span 0.07 eV, or 11% of r²SCAN+rVV10's value. RPBE, without dispersion, has the same sign as r²SCAN+rVV10.", "zero_point_term_to_add_eV": {"r²SCAN+rVV10": 0.08}}, {"quantity": "desorption energy of what leaves", "definition": "The energy of the products apart less that of the path's end. It includes the surface's relaxation afterwards, and no barrier to it was searched for.", "eV": {"r²SCAN+rVV10": 0.96, "CCSD(T) on a cluster": 0.91, "HSE06-D3(BJ)": 0.97, "rev-vdW-DF2": 0.88, "RPBE": 0.24, "ωB97M-V": 0.91}, "agreement": "The slab's 4 methods with dispersion agree on the sign, and span 0.09 eV, or 9% of r²SCAN+rVV10's value. RPBE, without dispersion, has the same sign as r²SCAN+rVV10.", "zero_point_term_to_add_eV": {"r²SCAN+rVV10": -0.05}}], "rate_constants": {"about": "log₁₀ of rates in s⁻¹ over one saddle at one site, by harmonic transition-state theory. Each takes its method's energies, and r²SCAN+rVV10's quantum vibrations of the atoms that the zero-point terms cover, with those under 50 cm⁻¹ raised to that. The spread is that of the methods with dispersion. It isn't the whole error, since tunnelling, other paths, anharmonic motion and the other atoms' entropy are left out. None is given where a barrier is too low for the theory, or from a molecule that the method binds by under 3kT. They haven't been checked against measurements, and aren't rates of growth or etching.", "tables": [{"of": "From the gas over the saddle. It's for a free site and an ideal gas at 1 Torr, and holds while adsorbed molecules mostly desorb again. None is given where they would mostly fill the site.", "rates": [{"celsius": 250, "log10_per_second": {"r²SCAN+rVV10": -1.4, "CCSD(T) on a cluster": -4.5, "HSE06-D3(BJ)": -2.1, "rev-vdW-DF2": -1.5, "RPBE": -6.6, "ωB97M-V": -3.2}, "spread_in_decades": 3.1}, {"celsius": 600, "log10_per_second": {"r²SCAN+rVV10": -0.1, "CCSD(T) on a cluster": -1.9, "HSE06-D3(BJ)": -0.5, "rev-vdW-DF2": -0.1, "RPBE": -3.1, "ωB97M-V": -1.2}, "spread_in_decades": 1.8}]}, {"of": "From the adsorbed complex over the saddle. The molecule can desorb instead, so this doesn't rank gases by how readily they react.", "rates": [{"celsius": 25, "log10_per_second": {"r²SCAN+rVV10": -5.7, "CCSD(T) on a cluster": -9.9, "HSE06-D3(BJ)": -6.4, "rev-vdW-DF2": -4.9, "RPBE": -8.1, "ωB97M-V": -7.9}, "spread_in_decades": 5.0}, {"celsius": 250, "log10_per_second": {"r²SCAN+rVV10": 1.9, "CCSD(T) on a cluster": -0.5, "HSE06-D3(BJ)": 1.6, "rev-vdW-DF2": 2.4, "RPBE": 0.6, "ωB97M-V": 0.7}, "spread_in_decades": 2.9}, {"celsius": 600, "log10_per_second": {"r²SCAN+rVV10": 6.0, "CCSD(T) on a cluster": 4.5, "HSE06-D3(BJ)": 5.8, "rev-vdW-DF2": 6.3, "RPBE": 5.2, "ωB97M-V": 5.2}, "spread_in_decades": 1.8}]}, {"of": "Backwards from the path's end over the saddle. The molecule can desorb instead, so this doesn't rank gases by how readily they react.", "rates": [{"celsius": 25, "log10_per_second": {"r²SCAN+rVV10": -3.3, "CCSD(T) on a cluster": -7.1, "HSE06-D3(BJ)": -4.7, "rev-vdW-DF2": -3.6, "RPBE": -7.5, "ωB97M-V": -5.5}, "spread_in_decades": 3.8}, {"celsius": 250, "log10_per_second": {"r²SCAN+rVV10": 3.3, "CCSD(T) on a cluster": 1.1, "HSE06-D3(BJ)": 2.5, "rev-vdW-DF2": 3.2, "RPBE": 0.9, "ωB97M-V": 2.0}, "spread_in_decades": 2.2}, {"celsius": 600, "log10_per_second": {"r²SCAN+rVV10": 6.8, "CCSD(T) on a cluster": 5.5, "HSE06-D3(BJ)": 6.3, "rev-vdW-DF2": 6.7, "RPBE": null, "ωB97M-V": 6.0}, "spread_in_decades": 1.3}]}]}, "states": {"about": "All of these are r²SCAN+rVV10's, unless a key names another method. An atom's number is its place in the cell, and a bonded neighbour is any atom within about 1.3 times the sum of the covalent radii, which at a saddle can be a mere contact. Energies count from the surface before the step, with any arriving gas far away. An imaginary wavenumber is from DFT's curvature along a direction that the optimiser's model gave, so its size is a lower limit. Stiff vibrations are the harmonic ones above 1300 cm⁻¹, of the atoms around the reacting bonds alone. A slab's gap and edges are those of the whole thin slab at its k-points, surface states and underside included, so they aren't the material's own. Where a molecule has no bound empty level, its LUMO is a state of its box. The dipole is the whole cell's, and is positive where its positive end is on top.", "in_order": [{"state": "the surface before the step", "is": "a minimum", "lengths_Å": {"Si72–O70": 1.59}, "bonded_neighbours_Å": {"O70": "Si72 1.59, Si79 1.61", "Si72": "F98 1.56, F100 1.57, F99 1.57, O70 1.59"}, "bader_charges_e": {"O70": -1.67, "Si72": 3.39}, "gap_eV": {"r²SCAN+rVV10": 6.35, "HSE06-D3(BJ)": 7.45}, "band_edges_from_the_vacuum_eV": {"r²SCAN+rVV10": {"highest_filled": -8.33, "lowest_empty": -1.98}, "HSE06-D3(BJ)": {"highest_filled": -9.24, "lowest_empty": -1.79}}, "dipole_e_Å": -0.51, "angles_deg": {"Si72–O70–Si79": 148}}, {"state": "the arriving gas", "is": "a molecule of H₂O", "lengths_Å": {"O102–H103": 0.96}, "stiff_vibrations_per_cm": [1643, 3811, 3912], "bonded_neighbours_Å": {"O102": "H103 0.96, H104 0.96", "H103": "O102 0.96"}, "bader_charges_e": {"O102": -1.14, "H103": 0.57}, "homo_lumo_gap_eV": {"r²SCAN+rVV10": 7.22, "HSE06-D3(BJ)": 7.97}}, {"state": "the adsorbed complex", "is": "a minimum off the path, the lowest that was found with the gas whole, which may lie at another site", "lengths_Å": {"O102–H103": 0.98, "O102–H97": 1.85, "H103–O94": 1.86}, "stiff_vibrations_per_cm": [1662, 3495, 3845], "bonded_neighbours_Å": {"O94": "H95 0.96, Si74 1.63", "H97": "O96 0.97", "O102": "H104 0.96, H103 0.98", "H103": "O102 0.98"}, "bader_charges_e": {"O94": -1.45, "H97": 0.65, "O102": -1.21, "H103": 0.64, "sum over the atoms from the gas": 0.02}, "gap_eV": {"r²SCAN+rVV10": 6.36, "HSE06-D3(BJ)": 7.48}, "dipole_e_Å": -0.26}, {"state": "the path's start", "is": "a minimum", "energy_eV": -0.24, "lengths_Å": {"Si72–O102": 1.8, "O70–H103": 2.21, "O102–H103": 0.97, "Si72–O70": 1.72}}, {"state": "the saddle", "is": "a saddle", "energy_eV": 0.38, "lengths_Å": {"Si72–O102": 1.68, "O70–H103": 1.26, "O102–H103": 1.16, "Si72–O70": 2.02}, "angles_deg": {"H103–O102–Si72": 89, "O70–Si72–O102": 71, "O102–H103–O70": 128, "Si72–O70–H103": 72}, "imaginary_wavenumber_per_cm": 1036, "stiff_vibrations_per_cm": [1996, 2797], "bonded_neighbours_Å": {"O70": "H103 1.26, Si79 1.62, Si72 2.02", "Si72": "F99 1.59, F98 1.59, F100 1.59, O102 1.68, O70 2.02", "O102": "H104 1.01, H103 1.16, Si72 1.68", "H103": "O102 1.16, O70 1.26"}, "bader_charges_e": {"O70": -1.56, "Si72": 3.38, "O102": -1.46, "H103": 0.66}, "gap_eV": {"r²SCAN+rVV10": 6.39, "HSE06-D3(BJ)": 7.54}, "dipole_e_Å": -0.48}, {"state": "the path's end", "is": "a minimum", "energy_eV": -0.63, "lengths_Å": {"Si72–O102": 1.6, "O70–H103": 0.97, "O102–H103": 1.94, "Si72–O70": 3.87}, "stiff_vibrations_per_cm": [3215, 3678], "bonded_neighbours_Å": {"O70": "H103 0.97, Si79 1.61", "Si72": "F99 1.57, F100 1.57, F98 1.58, O102 1.60", "O102": "H104 0.99, Si72 1.60", "H103": "O70 0.97"}, "bader_charges_e": {"O70": -1.48, "Si72": 3.38, "O102": -1.5, "H103": 0.66}, "gap_eV": {"r²SCAN+rVV10": 6.33, "HSE06-D3(BJ)": 7.44}, "dipole_e_Å": -0.24}, {"state": "the surface after the step", "is": "a minimum", "lengths_Å": {"O70–H103": 0.96}, "stiff_vibrations_per_cm": [3864], "bonded_neighbours_Å": {"O70": "H103 0.96, Si79 1.63", "H103": "O70 0.96"}, "bader_charges_e": {"O70": -1.43, "H103": 0.62}, "gap_eV": {"r²SCAN+rVV10": 6.3, "HSE06-D3(BJ)": 7.32}, "band_edges_from_the_vacuum_eV": {"r²SCAN+rVV10": {"highest_filled": -7.83, "lowest_empty": -1.52}, "HSE06-D3(BJ)": {"highest_filled": -8.75, "lowest_empty": -1.43}}, "dipole_e_Å": -0.08}, {"state": "the leaving gas", "is": "a molecule of SiHOF₃", "lengths_Å": {"Si72–O102": 1.6}, "stiff_vibrations_per_cm": [3902], "bonded_neighbours_Å": {"Si72": "F98 1.56, F100 1.57, F99 1.57, O102 1.60", "O102": "H104 0.96, Si72 1.60"}, "bader_charges_e": {"Si72": 3.38, "O102": -1.43}, "homo_lumo_gap_eV": {"r²SCAN+rVV10": 8.54, "HSE06-D3(BJ)": 9.33}}]}, "structures": {"about": "Positions in Å of the reacting groups and the atoms that hold them, with the vacuum along +z. The minima and saddles are r²SCAN+rVV10's. The slab is periodic in its plane, so two bonded atoms may be printed a cell apart.", "the path's start": "O70 9.72 6.61 14.88; Si72 8.63 7.18 16.09; Si79 11.32 6.39 14.90; F98 7.70 5.88 15.98; F99 9.77 7.10 17.23; F100 7.61 8.03 17.00; O102 8.36 8.49 14.89; H103 8.84 8.47 14.05; H104 7.75 9.31 14.98", "the saddle": "O70 9.69 6.78 14.84; Si72 8.38 7.19 16.32; Si79 11.28 6.45 14.89; F98 7.72 5.77 16.02; F99 9.61 7.10 17.32; F100 7.28 7.78 17.30; O102 8.28 8.39 15.15; H103 9.14 7.87 14.57; H104 7.73 9.24 15.08", "the path's end": "O70 9.68 6.85 14.76; Si72 6.03 7.05 16.04; Si79 11.26 6.51 14.91; F98 6.46 5.54 15.91; F99 5.44 7.21 17.48; F100 4.87 7.33 15.03; O102 7.33 7.94 15.80; H103 9.10 7.24 15.42; H104 7.22 8.87 15.47"}, "notes_on_the_results": {"doubts": ["The path's start lies 0.57 eV above the adsorbed complex. No path up to it was converged, so a higher saddle may lie there."]}, "run_times": ["r²SCAN+rVV10 relaxation, with the learned potential PET-MAD choosing the steps, 15 runs (98 to 104 atoms): 40 to 228 s each on 16 vCPUs (AMD EPYC, Intel Xeon).", "r²SCAN+rVV10 single point, with a search for lower electronic states, 18 runs (98 to 104 atoms): 41 to 126 s each on 16 vCPUs (AMD EPYC, Intel Xeon, Intel Xeon Platinum 8259CL).", "search for the lowest product with the learned potential PET-MAD and D3(BJ), 2 runs (101 to 104 atoms): 394 to 637 s each on 16 vCPUs (AMD EPYC, Intel Xeon).", "r²SCAN+rVV10 relaxation of a molecule in the DFT code, with the learned potential PET-MAD choosing the steps, 4 runs (2 to 6 atoms): 11 to 34 s each on 8 vCPUs (AMD EPYC, Intel Xeon).", "r²SCAN+rVV10 single point of a molecule in the DFT code, with a search for lower electronic states, 4 runs (2 to 6 atoms): 12 to 51 s each on 8 vCPUs (AMD EPYC, Intel Xeon).", "relaxations with the learned potential PET-MAD and D3(BJ) (101 atoms): 489 s on 8 vCPUs (AMD EPYC).", "search for the step's paths with the learned potential PET-MAD and D3(BJ) (104 atoms): 2,879 s on 16 vCPUs (AMD EPYC).", "starts for a second search with the learned potential PET-MAD and D3(BJ) (104 atoms): 464 s on 8 vCPUs (AMD EPYC).", "searches for saddles and their ends with a learned potential, and not DFT (104 atoms): 76 s on one shared H100.", "single points on a second search's paths with the learned potential PET-MAD and D3(BJ) (104 atoms): 159 s on 4 vCPUs (Intel Xeon).", "r²SCAN+rVV10 search for saddles and their ends in the DFT code, with the learned potential PET-MAD choosing the steps (104 atoms): 1,378 s on 16 vCPUs (Intel Xeon).", "first guesses at the step's saddles with the learned potential PET-MAD and D3(BJ) (104 atoms): 437 s on 16 vCPUs (AMD EPYC).", "relaxations with a learned potential, and not DFT (98 atoms): 52 s on one shared H100.", "checks of the proposed structures with the learned potential PET-MAD and D3(BJ) (104 atoms): 51 s on 8 vCPUs (AMD EPYC).", "rev-vdW-DF2 single point, with a search for lower electronic states, 2 runs (98 to 101 atoms): 47 to 79 s each on 16 vCPUs (AMD EPYC).", "RPBE single point, with a search for lower electronic states, 2 runs (98 to 101 atoms): 21 to 41 s each on 16 vCPUs (AMD EPYC).", "HSE06-D3(BJ) single point, with a search for lower electronic states (98 atoms): 316 s on 16 vCPUs (Intel Xeon).", "ωB97M-V single point, with a search for lower electronic states (98 atoms): 404 s on 16 vCPUs (AMD EPYC).", "rev-vdW-DF2 single point of a molecule in the DFT code, with a search for lower electronic states, 2 runs (3 to 6 atoms): 13 to 20 s each on 8 vCPUs (AMD EPYC).", "RPBE single point of a molecule in the DFT code, with a search for lower electronic states, 2 runs (3 to 6 atoms): 6 to 13 s each on 8 vCPUs (AMD EPYC).", "HSE06-D3(BJ) single point of a molecule in the DFT code, with a search for lower electronic states, 2 runs (3 to 6 atoms): 12 to 23 s each on 8 vCPUs (AMD EPYC).", "ωB97M-V single point of a molecule in the DFT code, with a search for lower electronic states, 2 runs (3 to 6 atoms): 32 to 62 s each on 8 vCPUs (AMD EPYC).", "HSE06-D3(BJ) single point, with a search for lower electronic states (101 atoms): 12 s on one H200.", "ωB97M-V single point, with a search for lower electronic states (101 atoms): 21 s on one H200.", "rev-vdW-DF2 single points on 4 structures in the DFT code, with a search for lower electronic states (104 atoms): 184 s on 16 vCPUs (AMD EPYC).", "RPBE single points on 4 structures in the DFT code, with a search for lower electronic states (104 atoms): 108 s on 16 vCPUs (AMD EPYC).", "HSE06-D3(BJ) single points on 4 structures in the DFT code, with a search for lower electronic states (104 atoms): 43 s on one H200.", "ωB97M-V single points on 4 structures in the DFT code, with a search for lower electronic states (104 atoms): 100 s on one H200.", "r²SCAN+rVV10 force constants by finite differences in the DFT code, 5 runs (98 to 104 atoms): 111 to 812 s each on 16 vCPUs (AMD EPYC, Intel Xeon).", "r²SCAN+rVV10 force constants by finite differences in the DFT code, 2 runs (3 to 6 atoms): 34 to 153 s each on 8 vCPUs (AMD EPYC).", "single points of a molecule or a capped cluster in HSE06-D3(BJ), ωB97M-V, r²SCAN+rVV10, in a triple-zeta basis, in the DFT code, 8 runs (3 to 12 atoms): 4 to 24 s each on 8 vCPUs (AMD EPYC, AMD EPYC 9755, Intel Xeon).", "CCSD(T) of a molecule or a capped cluster in a triple-zeta basis, with MP2 in a quadruple-zeta one, in the DFT code, 4 runs (9 to 12 atoms): 26 to 62 s each on 16 vCPUs (AMD EPYC, Intel Xeon).", "CCSD(T) of a molecule or a capped cluster in a triple-zeta basis, with MP2 in a quadruple-zeta one, in the DFT code, 4 runs (3 to 6 atoms): 4 to 22 s each on 8 vCPUs (AMD EPYC, AMD EPYC 9755, Intel Xeon)."]}